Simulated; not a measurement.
{"subject": "Diffusion of one W adatom on Ti(0001) under 1.5% of biaxial compression", "series": ["Adatoms on Ti(0001) under 1.5% of biaxial compression, in which the adatom changes", "W adatoms on Ti(0001), under strain, in which the biaxial strain changes"], "substrate": "The cell has Ti₆₄ and one adatom, in 11.43 × 11.43 Å at 60°, and is 22.2 Å high. It was cut from the hcp crystal (a = 2.901 Å in PBEsol, and r²SCAN+rVV10's c/a of 1.580), with close-packed rows along x, and its lowest 32 atoms are held. In PBEsol the slab's moments of over 0.3 μB are all parallel. The clean slab was relaxed in each semilocal method, also from one random shake, which found nothing lower by over 0.02 eV. No other reconstruction was tried, whatever the real face does.", "method": {"PBEsol": "Plane-wave PAW in the DFT code, with a cutoff of 420 eV (the middle of a smooth one), 3 × 3 k-points centred on Γ, Gaussian smearing of 0.15 eV extrapolated to zero, and a dipole correction. Spin is collinear, with a free moment. Each site and saddle is converged to 0.03 eV/Å on DFT's own forces, and each saddle's DFT curvature along its path is negative or nearly zero, unless a doubt says otherwise. Forces had an SCF tolerance of 1e-6 eV an atom, which is looser than the default. Each energy had the default, and the program's search for lower electronic states. In a magnetic slab that search keeps the order of the slab's moments.", "r²SCAN+rVV10": "Converged in the same way at its own lattice constant (+0.9%), with a cutoff of 450 eV. PBEsol's points didn't give its barriers, so it had a search of its own, from those paths.", "RPBE": "Converged in the same way at its own lattice constant (+2.3%), with a cutoff of 420 eV. Its points began at PBEsol's, and it had no search of its own for other sites or paths.", "search": "The learned potential PET-MAD-S v1.6.0, corrected to this case's 13 PBEsol points, proposed the structures. From 6 unlike places it found 1 site and traced 1 path between sites, and 2 exchanges with one surface atom, of which DFT followed the lowest if it came within about 0.6 eV of the hops. Every energy here is DFT's, but which sites a saddle joins, and the stability of each point in other directions, rest on that corrected potential. An exchange that DFT didn't follow can still end far below the adatom's lowest site.", "left_out": "The energies have no zero-point or thermal part, and no spin–orbit coupling. The cell is neutral, and the surface has no defects but those named."}, "known_errors": ["No measurement on a strained, capped, alloyed or partly covered metal was compared. Against 87 measured barriers on flat faces, mostly of metals, r²SCAN+rVV10's median error is 26% (0.08 eV), more often too high than too low, which misses our mark of 20%. Between cases that share an adatom or a substrate and differ by over 0.1 eV, it has the right order in 169 of 186 pairs, with a mean error of 47% of the mean difference. The measurements have errors too, and those of different laboratories sometimes differ severalfold. On the 67 that all three have, the median errors are 25% in r²SCAN+rVV10, 26% in PBEsol and 19% in RPBE.", "Against 26 measured adsorption energies of metal atoms, nearly all on metals, r²SCAN+rVV10's median error is 26% (0.53 eV; always guessing the measured median gives 15%), and it binds too strongly in 21. That misses our mark of 10%.", "A harder search from other starts, begun on another potential, was made for 24 random cases of this sort. It changed none of 31 barriers by over 0.03 eV, and 2 more had a value in only one of the searches. Rearranged structures are only met by chance, and it met one over 0.1 eV below the usual search's lowest in 1 of those cases. In one its lowest site was 1.6 eV (20%) higher.", "In 15 random cases on flat metals, two more layers with a finer k-mesh and more vacuum changed barriers by a mean of 0.01 eV (2% of their mean size) and at most 0.03 eV, and adsorption energies by a mean of 0.04 eV (1% or less of their mean size) and at most 0.14 eV. In 1 case the larger cell gave no barrier. In one more the two cells' lowest sites were unlike structures, 2.8 eV apart.", "In 11 random cases on flat metals, a wider cell changed barriers by a mean of 0.01 eV (3% of their mean size) and at most 0.07 eV, and adsorption energies by a mean of 0.04 eV (1% of their mean size) and at most 0.11 eV. In one more the two cells' lowest sites were unlike structures, 1.1 eV apart."], "meanings": "An adsorption energy is from the clean slab and the free atom, and is negative where the atom binds. A barrier for hopping is the highest saddle on the lowest route that was found from the adatom's lowest site to a copy of it, less that site's energy. A structure counts as rearranged, and not as a site, if an atom of the slab has left its place, or if the adatom lies over 2 Å below where it would touch the slab from above (by covalent radii).", "doubts": ["Some of these results are doubtful; see the notes after them."], "energies_eV": {"barrier for hopping, in the easiest direction": {"PBEsol": 0.202, "r²SCAN+rVV10": 0.056, "RPBE": 0.141}, "adsorption energy": {"PBEsol": -6.915, "r²SCAN+rVV10": -5.569, "RPBE": -5.441}}, "agreement_between_methods": ["The barrier for hopping spans 0.146 eV among these 3 methods, or 110% of their mean size.", "The adsorption energy spans 1.474 eV among these 3 methods, or 25% of their mean size.", "They agree on the sign of each energy that more than one of them gives."], "rates_per_second": {"about": "At 25, 100, 250 and 400 °C, for crossing one copy of that saddle from the site that its barrier counts from, by transition-state theory with no tunnelling or recrossing. Every method takes PBEsol's prefactors, which treat the adatom alone, on a held slab, as a quantum harmonic oscillator. The prefactors haven't been checked against measurements, and an error of 0.1 eV in a barrier changes a rate 49-fold at 25 °C and 5.6-fold at 400 °C.", "hopping, in the easiest direction": {"prefactor": "1.5e12, 1.5e12, 1.5e12, 1.5e12 (from vibrations of 1.9, 1.9 and 4.7 THz at the site, and 2.3 and 4.7 THz across the saddle)", "note": "The barrier is under 3 kT from 25 °C in r²SCAN+rVV10, and from 400 °C in RPBE. The motion is then no longer by separate hops, and the rate is only a scale.", "PBEsol": "5.9e8, 2.9e9, 1.7e10, 4.7e10", "r²SCAN+rVV10": "1.7e11, 2.7e11, 4.4e11, 5.9e11", "RPBE": "6.4e9, 1.9e10, 6.7e10, 1.4e11", "fastest_over_slowest": "2.9e2, 94, 25, 12"}}, "routes_in_PBEsol": {"barrier for hopping, in the easiest direction": "Routes of this height span the whole plane. On the corrected potential one of them has 1 move, of 2.9 Å, and advances by (-2.9, 0.0) Å."}, "sites_and_saddles_in_PBEsol": {"lowest site": {"place": "an fcc hollow (above no atom of the second layer)", "nearest_neighbours_A": "1 Ti at 2.40, 2 Ti at 2.41", "height_over_the_clean_slab's_outermost_atom_A": 1.55, "most_displaced_atom_of_the_slab": "Ti, by 0.27 Å", "adatom's_Hirshfeld_moment_muB_along_the_top_layer's": -0.02, "change_in_the_work_function_eV": -0.2, "atoms_around_the_adatom_A": "W 0.00 0.00 0.00; Ti -0.01 -1.66 -1.74; Ti 1.44 0.86 -1.73; Ti -1.46 0.86 -1.73; Ti 2.68 -1.53 -1.35; Ti -2.71 -1.54 -1.36; Ti -0.01 3.15 -1.36; Ti 1.45 -0.82 -3.85"}, "saddle of the hop": {"energy_over_the_lowest_site_eV": 0.202, "place": "0.8 Å from the site atop an atom", "nearest_neighbours_A": "1 Ti at 2.28, 2 Ti at 2.60", "height_over_the_clean_slab's_outermost_atom_A": 1.57, "most_displaced_atom_of_the_slab": "Ti, by 0.54 Å", "adatom's_Hirshfeld_moment_muB_along_the_top_layer's": 0.0, "change_in_the_work_function_eV": -0.18, "adatom's_rough_share_of_the_motion_along_the_path": 0.61, "atoms_around_the_adatom_A": "W 0.00 0.00 0.00; Ti 0.01 0.91 -2.09; Ti -1.31 -1.67 -1.51; Ti 1.32 -1.67 -1.50; Ti -2.62 0.74 -1.29; Ti 2.62 0.74 -1.29; Ti -1.46 3.23 -1.49; Ti 1.47 3.23 -1.49; Ti 0.00 -1.04 -3.92"}}, "in_the_other_searches": {"r²SCAN+rVV10": {"lowest site": {"place": "0.5 Å from a bridge", "nearest_neighbours_A": "1 Ti at 2.32, 1 Ti at 2.54, 1 Ti at 2.69", "size_of_the_adatom's_moment_muB": 1.25}, "saddle of the easiest hop": {"place": "0.6 Å from the site atop an atom", "nearest_neighbours_A": "1 Ti at 2.27, 2 Ti at 2.69", "size_of_the_adatom's_moment_muB": 1.27}}}, "clean_surface": {"work_function_eV": {"PBEsol": 4.54, "r²SCAN+rVV10": 4.06, "RPBE": 4.06}, "top_layer's_d_band_centre_from_the_Fermi_level_eV": {"PBEsol": {"Ti": 1.08}}, "largest_Hirshfeld_moment_of_an_atom_muB": {"PBEsol": 0.66, "r²SCAN+rVV10": 1.59, "RPBE": 1.11}}, "free_atom": {"moment_muB": {"PBEsol": 6.0, "r²SCAN+rVV10": 6.0, "RPBE": 6.0}, "note": "Each is that method's lowest state, while the real atom has 4 unpaired electrons (by ASE's table)."}, "notes_on_the_results": {"doubts": ["For the lowest site, saddle of the hop and clean slab, the program warned in PBEsol that it couldn't confirm the electronic state as the lowest.", "The methods give the adatom unlike spins at its lowest site, with 0.0 μB in PBEsol, 1.2 μB in r²SCAN+rVV10 and 0.3 μB in RPBE."]}, "run_times": ["r²SCAN+rVV10 relaxation of a bulk metal in the DFT code (2 atoms): 12 s on 8 vCPUs (AMD EPYC).", "r²SCAN+rVV10 relaxation of a clean slab (64 atoms): 1,261 s on 16 vCPUs (AMD EPYC).", "PBEsol relaxation of a bulk metal in the DFT code (2 atoms): 9 s on 8 vCPUs (AMD EPYC).", "PBEsol relaxation of a clean slab, 2 runs (64 atoms): 81 to 819 s each on 16 vCPUs (AMD EPYC, Intel Xeon).", "search for sites and paths on the learned potential PET-MAD-S v1.6.0 (65 atoms): 346 s on 8 vCPUs (AMD EPYC).", "PBEsol single points that steer the search in the DFT code, 3 runs (65 atoms): 28 to 29 s each on one H100.", "search for sites and paths on the learned potential PET-MAD-S v1.6.0, corrected to the DFT points so far, 6 runs (65 atoms): 89 to 711 s each on 8 vCPUs (AMD EPYC, Intel Xeon).", "PBEsol points that settle a minimum, and its search for lower states, in the DFT code, 2 runs (65 atoms): 59 to 87 s each on one H100.", "PBEsol points that settle a saddle, and its search for lower states, in the DFT code (65 atoms): 77 s on one H100.", "PBEsol single point of a clean slab, with the search for lower states, in the DFT code (64 atoms): 470 s on 16 vCPUs (AMD EPYC).", "PBEsol states of a free atom in the DFT code (1 atoms): 13 s on 8 vCPUs (AMD EPYC).", "PBEsol single points for the adatom's vibrations in the DFT code, 2 runs (65 atoms): 29 to 32 s each on one H100.", "r²SCAN+rVV10 single point of a clean slab, with the search for lower states, in the DFT code (64 atoms): 1,100 s on 16 vCPUs (AMD EPYC 9755).", "r²SCAN+rVV10 states of a free atom in the DFT code (1 atoms): 31 s on 8 vCPUs (AMD EPYC).", "r²SCAN+rVV10 points that settle a minimum, and its search for lower states, in the DFT code, 2 runs (65 atoms): 41 to 86 s each on one H100.", "r²SCAN+rVV10 points that settle a saddle, and its search for lower states, in the DFT code, 3 runs (65 atoms): 50 to 103 s each on one H100.", "r²SCAN+rVV10 single points that steer the search in the DFT code, 2 runs (65 atoms): 24 to 32 s each on one H100.", "RPBE relaxation of a bulk metal in the DFT code (2 atoms): 9 s on 8 vCPUs (AMD EPYC).", "RPBE relaxation of a clean slab, 2 runs (64 atoms): 89 to 348 s each on 16 vCPUs (AMD EPYC, Intel Xeon).", "RPBE single point of a clean slab, with the search for lower states, in the DFT code (64 atoms): 494 s on 16 vCPUs (Intel Xeon).", "RPBE states of a free atom in the DFT code (1 atoms): 13 s on 8 vCPUs (AMD EPYC).", "RPBE points that settle a minimum, and its search for lower states, in the DFT code, 2 runs (65 atoms): 67 to 81 s each on one H100.", "RPBE points that settle a saddle, and its search for lower states, in the DFT code (65 atoms): 50 s on one H100."]}